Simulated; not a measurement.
{"material": "amorphous SiO₂/largely crystalline HfO₂ with an oxide layer of 75% Ac and 25% Ga", "family": "dipole layers between amorphous silica and largely crystalline hafnia", "design": {"dopant": "Ac", "codopant": "Ga", "share": 25}, "added_cations_1e14_per_cm2": {"Ac": 5.44, "Ga": 1.81}, "method": "Learned potentials made this structure. NEP89 quenched the two films, and PET-MAD relaxed them, and then, with every mass set to 25 u, melted the middle of the stack at 5000 K, held it at 3200 K for 4.5 ps, cooled it to 1400 K in 9 ps and then to 100 K, and relaxed it. r²SCAN at 500 eV (PAW, Γ point, dipole correction) then relaxed it for up to 12 steps, towards 0.12 eV/Å. Atoms tagged 0 stayed where the potentials put them, and those tagged 2 moved as one body. The undoped stacks' and crystalline oxides' values were calculated beforehand in the DFT code, with the same PAW files. A threshold shift is the vacuum step of a blank, which is the same stack with a layer of HfO₂, less this stack's.", "check_against_measurements": "This method missed its check: for six elements, differences between mean shifts were 0.32 V off, where 0.25 was allowed and predicting no change gives 0.44. That supports a large change's direction, and not its size. The other quantities are unchecked. No measured shift was compared for Ac. No measured shift was compared for Ga.", "limits": "There is no silicon channel, gate metal or fixed charge, and the layer was put at the interface by hand. The potentials have no explicit long-range electrostatics. PET-MAD's energies favour large dipoles more than r²SCAN's do, so it probably exaggerates differences between layers. The slab's free faces can set its gap. The melt's height is fixed by an assumed volume for each oxide, which the added thickness mostly repeats.", "note": "This is one small glass. Its step scatters from glass to glass by 0.6 to 1.2 V, depending on the layer, so only the mean of many is a prediction. A state's shares are as the DFT code divides it among the atoms, and another division would give other shares.", "zero_of_the_shifts": "The blank only adds HfO₂ to HfO₂, which should shift nothing, yet its vacuum step lies 0.26 ± 0.05 V from that of the stack with no layer, for an unknown cause. So the zero of these shifts is unsure by about that much, and those from the blank were mostly more negative than the measured ones.", "threshold_shift_of_all_cells_V": {"mean": -0.491, "standard_error": 0.072, "cells": 126, "mean_from_the_stack_with_no_layer": -0.238}, "r2SCAN": {"vacuum_step_hafnia_less_silica_eV": -0.938, "slab_gap_eV": 4.159, "highest_filled_state_shares": {"Si": 0.01, "O": 0.93, "Hf": 0.03, "Ac": 0.03, "Ga": 0.0}, "lowest_empty_state_shares": {"Si": 0.04, "O": 0.52, "Hf": 0.34, "Ac": 0.07, "Ga": 0.02}, "threshold_shift_V": -0.903, "largest_force_left_eV_per_angstrom": 0.088, "dopants": {"Ac": {"effective_coordination_number": 5.32, "oxygen_bond_angstrom": 2.502, "share_of_its_oxygens_on_Si": 0.55, "share_of_its_oxygens_on_Hf": 0.55}, "Ga": {"effective_coordination_number": 4.39, "oxygen_bond_angstrom": 1.896, "share_of_its_oxygens_on_Si": 0.44, "share_of_its_oxygens_on_Hf": 0.56}}, "Si_O_Si_bridges": 39, "oxygens_on_one_Si": 18, "O_O_bonds": 0}, "structure_from_the_learned_potentials": {"cell_angstrom": [10.5, 10.5, 29.0], "elements": "Si O O O O Si Si O O O Si O Si O O Si Si O Si Si O O O O O O O Si O O Si O O O O O O O Si O Si Si O O Si O Si O O O O Si O O O O Si O O O Si O O Si O O Si O O Si Si Si O O O O Hf O O Hf Hf O O O O O Hf O O O O O Hf O O O Hf O O O O O O Hf O O Hf Hf Hf O O O O O Hf O O Hf Hf Hf O O Hf O O Hf O O O O Hf Hf O O Hf O Hf O Hf Hf O Hf Hf O O Ac Ac Ac Ac O Ac O O O O O O O Ac Ga O Ga O O", "tags": "11111010010010001101010101001101001111001001101010010010000111100101101111211121121112111212112221221111212212122111111222222121212211222212222211111111111111111111", "positions_angstrom": [[0.37, 2.251, 12.007], [7.495, 8.987, 11.944], [0.638, 7.8, 10.932], [6.368, 9.045, 14.358], [7.646, 2.391, 15.991], [1.683, 9.349, 5.737], [7.553, 5.424, 9.634], [3.358, 4.165, 8.332], [4.925, 0.256, 5.494], [4.941, 8.424, 12.261], [9.61, 0.079, 5.921], [5.833, 0.377, 7.961], [3.336, 2.03, 11.288], [0.012, 7.313, 8.613], [5.95, 8.423, 5.165], [5.747, 9.278, 8.231], [8.464, 2.572, 9.869], [4.777, 2.782, 11.668], [7.364, 8.308, 6.009], [6.257, 2.017, 11.981], [2.105, 6.207, 7.58], [8.508, 4.188, 10.067], [8.967, 1.576, 5.743], [0.454, 0.773, 12.664], [4.511, 8.769, 7.286], [6.072, 8.897, 9.782], [7.072, 8.589, 7.592], [4.584, 9.181, 5.691], [7.178, 1.896, 10.638], [3.622, 5.008, 16.33], [1.116, 0.447, 8.042], [6.997, 2.983, 13.011], [8.209, 4.13, 6.433], [3.106, 8.949, 5.014], [8.916, 8.966, 9.823], [1.891, 2.763, 11.525], [6.053, 4.923, 9.712], [5.965, 0.51, 12.609], [8.014, 2.541, 6.665], [8.266, 6.064, 8.333], [7.526, 8.404, 10.456], [0.682, 6.831, 7.208], [0.907, 7.991, 6.13], [7.508, 6.772, 10.638], [6.181, 9.348, 12.812], [1.533, 2.036, 8.027], [8.39, 1.045, 16.504], [8.243, 2.182, 8.237], [1.447, 5.308, 10.007], [2.145, 10.183, 7.048], [6.48, 2.259, 6.257], [10.465, 8.56, 9.629], [10.131, 0.107, 7.478], [10.202, 5.732, 6.552], [3.343, 0.712, 12.18], [7.892, 6.78, 5.84], [8.597, 5.654, 6.784], [3.987, 2.076, 7.067], [8.492, 9.428, 5.601], [10.407, 5.658, 12.219], [1.136, 6.21, 11.347], [3.723, 6.458, 9.661], [0.748, 5.597, 14.726], [5.31, 1.259, 6.698], [0.48, 10.253, 5.043], [3.462, 1.813, 9.664], [3.064, 2.584, 8.265], [0.985, 9.895, 9.406], [5.058, 3.232, 17.44], [2.675, 5.5, 8.9], [4.765, 3.91, 15.928], [10.256, 4.888, 13.68], [1.402, 0.645, 18.099], [10.422, 3.303, 13.192], [1.946, 9.393, 22.173], [6.19, 4.67, 15.491], [7.16, 9.629, 18.654], [2.509, 6.496, 12.157], [8.945, 9.393, 22.171], [1.983, 6.966, 19.912], [0.277, 9.408, 18.415], [3.697, 9.067, 23.985], [3.511, 0.315, 20.144], [0.31, 8.902, 16.372], [8.882, 8.598, 18.247], [1.942, 1.42, 21.971], [1.969, 1.758, 19.8], [1.839, 5.674, 18.282], [3.596, 5.519, 20.304], [5.446, 4.141, 22.171], [3.632, 9.413, 16.549], [8.946, 4.145, 22.175], [3.914, 9.447, 18.499], [8.792, 0.987, 18.123], [3.695, 1.374, 23.926], [0.194, 6.626, 23.936], [3.697, 0.006, 22.455], [3.808, 8.028, 20.028], [7.196, 6.625, 23.931], [1.947, 4.145, 22.17], [7.241, 8.142, 20.116], [7.258, 0.314, 20.329], [5.63, 8.366, 18.245], [5.476, 1.737, 19.892], [0.198, 3.815, 23.984], [5.468, 0.437, 18.392], [5.445, 7.921, 23.561], [0.195, 0.008, 22.456], [5.567, 6.922, 19.883], [7.194, 3.815, 23.986], [0.102, 0.322, 20.243], [0.195, 9.069, 23.984], [8.943, 1.421, 21.974], [2.188, 3.009, 18.072], [3.646, 4.472, 18.482], [2.038, 8.394, 18.342], [0.144, 2.927, 19.781], [9.034, 1.755, 19.986], [8.957, 6.998, 19.891], [8.945, 7.921, 23.562], [8.947, 6.672, 21.977], [3.697, 6.625, 23.933], [5.445, 2.669, 23.561], [5.443, 1.42, 21.975], [0.195, 1.375, 23.928], [0.954, 2.113, 16.752], [7.194, 9.066, 23.986], [0.225, 5.571, 20.346], [5.443, 6.668, 21.978], [5.363, 5.64, 18.386], [8.946, 2.67, 23.56], [1.945, 7.922, 23.565], [7.216, 2.775, 19.679], [7.282, 5.605, 20.294], [0.196, 5.26, 22.462], [5.447, 9.391, 22.169], [3.696, 5.259, 22.46], [7.196, 1.374, 23.932], [0.521, 10.245, 14.433], [7.196, 5.257, 22.459], [1.944, 6.672, 21.98], [1.946, 2.67, 23.557], [7.197, 0.008, 22.458], [3.695, 3.816, 23.985], [9.851, 0.982, 15.784], [8.355, 8.071, 15.476], [4.887, 5.81, 11.499], [7.369, 4.367, 17.876], [2.707, 9.051, 11.696], [7.512, 10.184, 16.49], [2.101, 7.194, 15.93], [9.857, 2.146, 10.67], [8.74, 4.992, 14.329], [0.217, 8.1, 20.009], [9.598, 9.012, 13.963], [9.239, 5.879, 18.236], [4.426, 2.793, 14.859], [3.823, 2.876, 19.918], [4.15, 0.47, 14.882], [0.205, 4.637, 18.635], [10.128, 3.557, 17.194], [7.482, 3.674, 14.584], [2.178, 9.158, 14.023], [1.872, 1.29, 15.223]]}, "structure_after_r2SCAN": {"cell_angstrom": [10.5, 10.5, 29.0], "elements": "Si O O O O Si Si O O O Si O Si O O Si Si O Si Si O O O O O O O Si O O Si O O O O O O O Si O Si Si O O Si O Si O O O O Si O O O O Si O O O Si O O Si O O Si O O Si Si Si O O O O Hf O O Hf Hf O O O O O Hf O O O O O Hf O O O Hf O O O O O O Hf O O Hf Hf Hf O O O O O Hf O O Hf Hf Hf O O Hf O O Hf O O O O Hf Hf O O Hf O Hf O Hf Hf O Hf Hf O O Ac Ac Ac Ac O Ac O O O O O O O Ac Ga O Ga O O", "tags": "11111010010010001101010101001101001111001001101010010010000111100101101111211121121112111212112221221111212212122111111222222121212211222212222211111111111111111111", "positions_angstrom": [[0.371, 2.289, 11.916], [7.483, 9.047, 11.914], [0.603, 7.812, 10.916], [6.275, 9.144, 14.299], [7.586, 2.638, 15.871], [1.683, 9.349, 5.737], [7.545, 5.451, 9.643], [3.358, 4.165, 8.332], [4.925, 0.256, 5.494], [4.918, 8.499, 12.194], [9.61, 0.079, 5.921], [5.833, 0.377, 7.961], [3.322, 2.072, 11.25], [0.012, 7.313, 8.613], [5.95, 8.423, 5.165], [5.747, 9.278, 8.231], [8.458, 2.604, 9.844], [4.75, 2.856, 11.581], [7.364, 8.308, 6.009], [6.226, 2.09, 11.884], [2.105, 6.207, 7.58], [8.501, 4.211, 10.06], [8.967, 1.576, 5.743], [0.491, 0.803, 12.506], [4.511, 8.769, 7.286], [6.069, 8.894, 9.767], [7.072, 8.589, 7.592], [4.584, 9.181, 5.691], [7.153, 1.92, 10.561], [3.582, 5.213, 16.083], [1.116, 0.447, 8.042], [6.971, 3.108, 12.851], [8.209, 4.13, 6.433], [3.106, 8.949, 5.014], [8.899, 8.985, 9.787], [1.889, 2.829, 11.448], [6.048, 4.96, 9.719], [5.967, 0.595, 12.535], [8.014, 2.541, 6.665], [8.266, 6.064, 8.333], [7.524, 8.419, 10.451], [0.682, 6.831, 7.208], [0.907, 7.991, 6.13], [7.537, 6.795, 10.648], [6.153, 9.423, 12.744], [1.533, 2.036, 8.027], [8.368, 1.296, 16.316], [8.243, 2.182, 8.237], [1.436, 5.319, 9.988], [2.145, 10.183, 7.048], [6.48, 2.259, 6.257], [10.443, 8.567, 9.619], [10.131, 0.107, 7.478], [10.202, 5.732, 6.552], [3.359, 0.768, 12.148], [7.892, 6.78, 5.84], [8.597, 5.654, 6.784], [3.987, 2.076, 7.067], [8.492, 9.428, 5.601], [10.385, 5.679, 12.145], [1.133, 6.236, 11.318], [3.703, 6.473, 9.654], [0.745, 5.536, 14.655], [5.31, 1.259, 6.698], [0.48, 10.253, 5.043], [3.456, 1.78, 9.637], [3.064, 2.584, 8.265], [0.979, 9.895, 9.39], [5.024, 3.515, 17.298], [2.675, 5.5, 8.9], [4.733, 4.104, 15.748], [10.228, 4.907, 13.591], [1.298, 1.013, 17.832], [10.384, 3.318, 13.105], [1.879, 9.774, 21.898], [6.13, 4.886, 15.26], [7.102, 9.978, 18.433], [2.485, 6.541, 12.147], [8.877, 9.774, 21.896], [1.905, 7.321, 19.65], [0.195, 9.76, 18.187], [3.629, 9.448, 23.71], [3.441, 0.669, 19.883], [0.246, 9.188, 16.187], [8.808, 8.901, 18.037], [1.874, 1.802, 21.696], [1.905, 2.104, 19.532], [1.783, 6.003, 18.024], [3.523, 5.874, 20.047], [5.378, 4.523, 21.896], [3.586, 9.506, 16.342], [8.879, 4.526, 21.9], [3.854, 9.74, 18.265], [8.771, 1.179, 17.934], [3.628, 1.755, 23.65], [0.127, 7.008, 23.661], [3.63, 0.387, 22.18], [3.754, 8.365, 19.79], [7.128, 7.006, 23.656], [1.879, 4.526, 21.895], [7.18, 8.512, 19.908], [7.171, 0.693, 20.076], [5.599, 8.688, 18.022], [5.418, 2.103, 19.571], [0.131, 4.196, 23.71], [5.383, 0.749, 18.121], [5.378, 8.302, 23.286], [0.127, 0.389, 22.181], [5.516, 7.271, 19.612], [7.127, 4.196, 23.712], [0.051, 0.685, 20.003], [0.127, 9.45, 23.709], [8.876, 1.802, 21.7], [2.126, 3.345, 17.814], [3.59, 4.8, 18.256], [1.951, 8.76, 18.156], [0.119, 3.295, 19.623], [8.996, 2.136, 19.715], [8.892, 7.364, 19.618], [8.877, 8.302, 23.287], [8.879, 7.054, 21.702], [3.629, 7.006, 23.658], [5.377, 3.051, 23.286], [5.376, 1.801, 21.7], [0.128, 1.756, 23.653], [0.931, 2.462, 16.449], [7.126, 9.448, 23.711], [0.155, 5.933, 20.076], [5.376, 7.049, 21.703], [5.275, 5.999, 18.11], [8.878, 3.051, 23.286], [1.877, 8.303, 23.29], [7.183, 3.119, 19.374], [7.227, 5.965, 20.006], [0.128, 5.641, 22.187], [5.379, 9.773, 21.894], [3.629, 5.64, 22.185], [7.129, 1.755, 23.657], [0.473, 10.38, 14.345], [7.129, 5.638, 22.184], [1.877, 7.054, 21.705], [1.878, 3.051, 23.282], [7.129, 0.389, 22.183], [3.628, 4.197, 23.71], [9.816, 1.282, 15.58], [8.321, 8.255, 15.39], [4.886, 5.853, 11.542], [7.344, 4.734, 17.601], [2.661, 9.105, 11.589], [7.473, 10.455, 16.277], [2.099, 7.375, 15.695], [9.863, 2.176, 10.587], [8.701, 5.086, 14.171], [0.136, 8.459, 19.793], [9.499, 9.237, 13.823], [9.215, 6.255, 17.938], [4.432, 2.956, 14.706], [3.753, 3.232, 19.689], [4.128, 0.598, 14.694], [0.145, 4.968, 18.388], [9.992, 3.788, 17.076], [7.418, 3.812, 14.419], [2.085, 9.231, 13.903], [1.846, 1.465, 15.029]]}, "run_times": ["melt and quench of 2 cells with the learned potential PET-MAD, 64 runs (164 atoms): 3,773 to 7,438 s each on 4 vCPUs (AMD EPYC).", "r²SCAN relaxation, 128 runs (164 atoms): 340 to 8,489 s each on 16 vCPUs (AMD EPYC, Intel Xeon).", "HSE06 single point, 4 runs (164 atoms): 819 to 1,460 s each on 16 vCPUs (AMD EPYC)."]}